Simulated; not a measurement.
{"material": "P6/mmm HfB₂(0001) on P6₃/mmc Ta₂GaC(0001)", "family": "joints between two conductors", "design": {"substrate": "Ta2GaC", "film": "HfB2", "fit": 1}, "method": "One abrupt interface between two stoichiometric slabs in vacuum, at 0 K, with the film strained to the substrate. Indices are on the axes of each space group's standard setting. Each crystal was relaxed beforehand in r²SCAN+rVV10 in VASP. The learned potential PET-MAD ranked its faces and endings, and with D3 chose the arrangement, and but for magnetic metals and some other magnets set the film's thinning and inner displacements and each slab's far face, which DFT holds as they are. r²SCAN+rVV10 in our DFT code (PAW, 480 eV, dipole correction) relaxed up to 6 Å on each side of the interface, and the same atoms of each slab alone, for up to three pairs of endings. The values are those of the pair with the highest work of separation less the cost of its two cuts, which is the potential's less what the bare slabs gain in DFT.", "check_against_measurements": {"summary": "The works were compared with published values for 30 pairs. The 6 pairs of solid elements, whose values rest on estimated surface energies, were 0.27 J/m² off (root mean square), but the 24 of a metal on a carbide, nitride or boride, mostly measured as liquid drops and then raised by 28% (the median by which the solid metals' calculated surface energies exceed their liquids' measured surface tensions), were 1.3 J/m² too high on average, and their differences hardly beat predicting none (1.15 against 1.26 J/m²). The work functions of 41 faces, nearly all of elements, were 0.31 eV off, and 0.11 eV too low on average. Works between other compounds, and the distance, are unchecked. About a fifth of the library was added after this comparison: most of its magnets, ordered alloys and semimetals, every crystal of over 24 atoms, and those with Pr, Nd or a noble gas.", "properties": {"work of separation": {"bar": "missed, with an error in a change of 1.18 J/m², against a bar of 0.45 and 1.44 for predicting no change", "least_change_taken_as_resolved": "1.45 J/m²"}, "contact potential": {"bar": "missed, with an error in a change of 0.41 eV, against a bar of 0.30 and 0.82 for predicting no change", "least_change_taken_as_resolved": "0.45 eV"}}}, "warnings": ["Nothing tests how far the two crystals would react in time, or whether this interface could be grown. Other faces, endings or oxygen contents can give very different values."], "substrate": {"formula": "Ta2GaC", "space_group": "P6_3/mmc", "lattice_lengths_A": [3.097, 3.097, 13.534], "face": "(0001)", "cells_in_the_ending": 1, "outer_planes_before_relaxing": "Ta, C at 1.2 Å, Ta at 2.5 Å", "on_the_relaxed_bare_face": "each element's outermost atom lies at a depth of 0.0 Å for Ta, 1.2 Å for C and 4.6 Å for Ga", "bare_work_function_eV": 5.08}, "film": {"formula": "HfB2", "space_group": "P6/mmm", "lattice_lengths_A": [3.133, 3.133, 3.475], "face": "(0001)", "cells_in_the_ending": 1, "outer_planes_before_relaxing": "B₂, Hf at 1.7 Å", "on_the_relaxed_bare_face": "each element's outermost atom lies at a depth of 0.0 Å for B and 1.6 Å for Hf", "note": "The lattice lengths are the unstrained crystal's, and the bare levels the strained film's.", "bare_work_function_eV": 6.27}, "fit": "1 cell of HfB₂(0001) on 1 of Ta₂GaC(0001), with [2-1-10] along [11-20], in 8.3 Å² and 20 atoms; the film is strained by −1.2% and −1.2% in the plane and +0.8% along its normal", "values": {"work_of_separation_J_per_m2": 7.91, "shortest_distance_across_A": 2.44, "contact_potential_eV": 1.19}, "standard_errors": {}, "definitions": {"work_of_separation_J_per_m2": "The energy to part the interface into two relaxed slabs, with the film still strained.", "shortest_distance_across_A": "The shortest distance between an atom of the substrate and one of the film.", "contact_potential_eV": "The film's work function less the substrate's, on the bare faces that join."}, "search": ["the learned potential PET-MAD, with D3's dispersion, relaxed 32 placings of 4 pairs of endings, and has a work of separation of 7.89 J/m² for this one", "Ta₂GaC ends, before relaxing and in one cell of its face, in Ta, C at 1.2 Å, Ta at 2.5 Å", "HfB₂ ends, before relaxing and in one cell of its face, in B₂, Hf at 1.7 Å"], "other_endings": ["in the same DFT with HfB₂ ending in Hf, B₂ at 1.7 Å, which ranks 2.30 J/m² behind: contact potential −0.23 eV and work of separation 5.57 J/m², with a bare work function of 4.85 eV for HfB₂ and Hf–Ta nearest across (its joined cell's furthest atom, of Ta, moved 0.07 Å)"], "bonding": "shortest distance across 2.44 Å (B–Ta, the film's atom first); contacts within 1.17 times their covalent radii and 0.7 Å of both atoms' shortest: B–Ta 72.3 per nm² at 2.44–2.47 Å", "structure": {"cell_A": [[3.097, 0.0, 0.0], [-1.548, 2.682, 0.0], [0.0, 0.0, 38.4]], "symbols": "Ga Ta C Ta Ga Ta C Ta Hf B B Hf B B Hf B B Hf B B", "substrate_atoms": 8, "positions_from_the_learned_potential_A": [[0.0, 1.79, 6.58], [1.55, 0.9, 8.71], [0.0, 0.0, 9.95], [0.0, 1.79, 11.2], [1.55, 0.89, 13.36], [-0.0, 1.79, 15.51], [3.09, 0.0, 16.72], [1.55, 0.9, 18.05], [1.55, 0.9, 31.82], [3.09, 0.0, 30.09], [-0.0, 1.79, 30.09], [1.55, 0.9, 28.39], [-0.0, 0.0, 26.64], [-0.0, 1.79, 26.64], [1.55, 0.9, 24.89], [-0.0, 0.0, 23.16], [-0.0, 1.79, 23.16], [1.55, 0.9, 21.41], [3.1, 0.0, 19.71], [-0.0, 1.79, 19.68]], "relaxed_positions_A": [[0.0, 1.79, 6.58], [1.55, 0.9, 8.71], [0.0, 0.0, 9.95], [0.0, 1.79, 11.2], [1.55, 0.89, 13.36], [0.02, 1.78, 15.5], [3.09, 0.01, 16.73], [1.53, 0.91, 18.05], [1.53, 0.9, 31.88], [3.08, 0.01, 30.16], [-0.02, 1.8, 30.16], [1.53, 0.9, 28.45], [-0.01, 0.01, 26.71], [-0.01, 1.8, 26.71], [1.53, 0.9, 24.95], [-0.01, 0.01, 23.22], [-0.02, 1.8, 23.22], [1.53, 0.9, 21.47], [3.08, 0.01, 19.75], [-0.02, 1.8, 19.72]], "largest_force_eV_per_A": 0.014}, "run_times": ["structure search with the learned potential PET-MAD and D3 (20 atoms): 77 s on 16 vCPUs (AMD EPYC).", "r²SCAN+rVV10 relaxation of a slab in our DFT code, 5 runs (8 to 20 atoms): 15 to 44 s each on 16 vCPUs (AMD EPYC).", "r²SCAN+rVV10 single point of a slab in our DFT code, 5 runs (8 to 20 atoms): 5 to 30 s each on 16 vCPUs (AMD EPYC)."]}